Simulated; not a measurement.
{"formula": "C14H15Cl2HgN3", "space_group": "P-1", "property": "effective masses", "method": {"name": "r²SCAN+rVV10 without spin–orbit coupling or phonons, as the bare bands' conductivity masses, averaged over each edge's carriers at 300 K", "program": "The DFT code and BoltzTraP2 26.3.1"}, "notes": ["A carrier's mass is the harmonic mean over directions.", "The distance to the next band is the least at one k-point, among the states within 0.1 eV of the edge.", "A density-of-states mass gives the effective density of states at 300 K, and can lie under the conductivity mass where a band isn't parabolic.", "Values are capped at 50 mₑ. A heavier mass is only rough, and the interpolation's noise can make it far too light.", "Coordinates of k are in the reciprocal axes of the conventional cell."], "caution": "The crystal's structure or ground state is in some doubt; see the notes after the results.", "values": {"electron_mass_mₑ": 9.9, "electron_masses_by_direction_mₑ": {"at 3° from a": 5.0, "at 6° from [01−1]": 11, "at 17° from [011]": "over 50"}, "electron_density_of_states_mass_mₑ": 8.2, "effective_density_of_conduction_states_at_300_K_per_cm3": 5.9e+20, "conduction_bottom_at": "Γ", "distance_to_the_next_conduction_band_eV": 0.07, "hole_mass_mₑ": 4.9, "hole_masses_by_direction_mₑ": {"at 19° from [1−11]": 2.5, "at 2° from b": 5.4, "at 9° from [10−1]": 35}, "hole_density_of_states_mass_mₑ": 4.9, "effective_density_of_valence_states_at_300_K_per_cm3": 2.8e+20, "valence_top_at": "zone-boundary point k = (0, 0, 0.5)", "distance_to_the_next_valence_band_eV": 0.02}, "structure": {"cell": {"a": 8.537, "b": 8.915, "c": 10.137, "alpha": 74.15, "beta": 80.11, "gamma": 81.14}, "sites": [["N", "2i", 0.0855, 0.1993, 0.4102], ["N", "2i", 0.2388, 0.012, 0.5485], ["N", "2i", 0.3855, 0.3526, 0.9344], ["H", "2i", 0.0211, 0.7476, 0.9029], ["H", "2i", 0.0548, 0.622, 0.7036], ["H", "2i", 0.1465, -0.0055, 0.1171], ["H", "2i", 0.1501, 0.4502, 0.9893], ["H", "2i", 0.2396, 0.5256, 0.8172], ["H", "2i", 0.275, 0.8716, 0.3283], ["H", "2i", 0.2642, 0.9933, 0.809], ["H", "2i", 0.2977, 0.5808, 0.955], ["H", "2i", 0.2968, 0.4452, 0.1691], ["H", "2i", 0.4052, 0.8359, 0.4895], ["H", "2i", 0.3836, 0.8855, 0.0229], ["H", "2i", 0.389, 0.3686, 0.7253], ["H", "2i", 0.4179, 0.3374, 0.3792], ["H", "2i", 0.4199, 0.6761, 0.2193], ["H", "2i", 0.4462, 0.1773, 0.8244], ["Hg", "2i", 0.0538, 0.2879, 0.5931], ["C", "2i", 0.0173, 0.267, 0.2964], ["C", "2i", 0.0374, 0.1975, 0.1876], ["C", "2i", 0.1323, 0.0539, 0.1992], ["C", "2i", 0.1805, 0.0613, 0.4241], ["C", "2i", 0.2041, 0.985, 0.3169], ["C", "2i", 0.2613, 0.4846, 0.9242], ["C", "2i", 0.3512, 0.8951, 0.5707], ["C", "2i", 0.3606, 0.8978, 0.8147], ["C", "2i", 0.3923, 0.3496, 0.1721], ["C", "2i", 0.4146, 0.8367, 0.6981], ["C", "2i", 0.4274, 0.8371, 0.9348], ["C", "2i", 0.4474, 0.2897, 0.0541], ["C", "2i", 0.4543, 0.3021, 0.8099], ["C", "2i", 0.4607, 0.2878, 0.2911], ["Cl", "2i", -0.0003, 0.2855, 0.8306], ["Cl", "2i", 0.2299, 0.5353, 0.4947]], "relaxed_in": "r²SCAN+rVV10", "starting_structure": "a measured one from the Crystallography Open Database"}, "ground_state": {"method": "r²SCAN+rVV10", "program": "dft", "energy_above_hull_meV_per_atom": 218, "magnetic_order": "none"}, "notes_on_the_results": {"notes": ["Electrons, whose edge lies at Γ: 4.96 mₑ at 3° from a, 11.0 at 6° from [01−1] and 110 at 17° from [011], with a harmonic mean of 9.94. Their density-of-states mass, with all bands and valleys, is 8.24 mₑ. At the edge's own wavevector, the next band lies 0.36 eV higher. Among the states within 0.1 eV of the edge, that vertical distance falls to about 0.07 eV.", "The remaining notes are on the crystal's structure and ground state.", "Its volume ends 6% smaller than in the measured structure from which it began. The calculation leaves out thermal and zero-point expansion.", "In our tests on crystals of molecules, so narrow a gap in r²SCAN+rVV10 was typically 25 to 40% narrower than HSE06's, which may itself be too narrow."], "on_the_method": {"known_error": "We have no test on crystals of molecules or on bands as narrow as its electrons' and holes', whose masses depend strongly on the functional, and whose real carriers often hop as small polarons."}}, "run_times": {"this_property": ["r²SCAN+rVV10 single point with band energies, 5 runs (70 atoms, 18 k-points): from 17 s (bands at 42 k-points) to 2.0 min (bands at 320 k-points) on 16 vCPUs, summing to 5.3 min.", "BoltzTraP2, band interpolation and Boltzmann transport (70 atoms, 4 bands, 510 irreducible k-points): 4 s on 4 vCPUs (AMD EPYC).", "Together these used 86 vCPU-minutes."]}}